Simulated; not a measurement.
{"formula": "Pb7O4(BO3)Br3", "space_group": "C2/c", "property": "the band gap in LAK, TASK, mTASK or HLE17, semilocal stand-ins for a hybrid", "method": {"name": "a meta-GGA made for gaps, starting from the crystal as relaxed in r²SCAN", "program": "VASP 6.6.1", "settings": {"functional": "HLE17"}, "run_in": "HLE17", "in_general": "Each meta-GGA is self-consistent on the ground state's structure and magnetic order, without spin–orbit coupling. Against measured gaps, our mean signed errors for s–p semiconductors and for insulators over 4.5 eV were: TASK +0.1 and −0.5 eV, mTASK +0.4 and +0.5, LAK −0.2 and −2.4, HLE17 −0.3 and −1.7, and r²SCAN −0.6 and −2.5. All were low for oxides with empty d shells, and TASK averaged −0.7 in oxides and fluorides. VASP gives the levels, and our own scripts find the band edges. Any check in GPAW calls Libxc through a wrapper of our own for LAK and HLE17, and makes some of its PAW files afresh.", "caveats": ["HLE17's authors scaled its exchange and correlation empirically, partly to match semiconductors' measured band gaps, and this crystal may have been among those used."]}, "structure": {"cell": {"a": 16.476, "b": 8.943, "c": 21.545, "beta": 98.27}, "sites": [["Pb", "8f", 0.0316, 0.1526, 0.9477], ["Pb", "8f", 0.0387, 0.2394, 0.1138], ["Pb", "8f", 0.1109, 0.461, 0.5147], ["Pb", "8f", 0.115, 0.368, 0.6816], ["Pb", "8f", 0.1424, 0.2312, 0.283], ["Pb", "8f", 0.1885, 0.0654, 0.5773], ["Pb", "8f", 0.2315, 0.1677, 0.8543], ["B", "8f", 0.2173, 0.0039, 0.7143], ["O", "8f", 0.0155, 0.3468, 0.0187], ["O", "8f", 0.065, 0.0445, 0.0496], ["O", "8f", 0.1019, 0.2614, 0.5884], ["O", "8f", 0.1424, 0.4222, 0.1234], ["O", "8f", 0.1901, 0.1066, 0.1717], ["O", "8f", 0.2289, 0.031, 0.2776], ["O", "8f", 0.2317, 0.1463, 0.6945], ["Br", "4c", 0.25, 0.25, 0], ["Br", "4e", 0, 0.9641, 0.25], ["Br", "8f", 0.0737, 0.4627, 0.8491], ["Br", "8f", 0.1694, 0.1397, 0.4152]], "relaxed_in": "r²SCAN", "starting_structure": "a measured one from the Crystallography Open Database"}, "values": {"band_gap_in_HLE17_in_eV": 2.67, "excess_of_the_least_direct_gap_over_the_band_gap_in_HLE17_in_eV": 0.01}, "notes_on_the_results": {"notes": ["Band gap in HLE17, by VASP, on the structure that r²SCAN gave: 2.67 eV, indirect, from a point near k = (0, 0.31, 0) to Γ. At their nearest, the two edges' k-points lie 0.21 Å⁻¹ apart. The least direct gap is 2.69 eV, at Γ. Here k is in the reciprocal axes of the conventional cell.", "Band gap in r²SCAN itself, by our DFT code in the ground state: 2.31 eV, indirect, from a point near k = (0.13, 0.4, 0) to Γ."]}, "run_times": {"this_calculation": ["VASP, HLE17 ground state and band-edge search (72 atoms, 9 k-points): 4.0 h on 16 vCPUs (Intel Xeon)."]}}